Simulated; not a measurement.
{"formula": "MnNi5", "space_group": "Cm", "property": "Bader charges", "method": {"name": "r²SCAN, with Bader's analysis of the density", "program": "our DFT code", "known_error": "In our tests on over 100 crystals, our DFT code's and VASP's mean charges of an element differed by 0.01 e in the median, and by about 0.3 e at most, in perchlorates, where our DFT code's match a calculation with all the electrons."}, "notes": ["Sites are numbered by element in the order of the structure's list, and are given only where an element's atoms differ by 0.05 e or more.", "A Bader charge is not an oxidation state: in a salt it's usually smaller, and in an alloy it also counts how the atoms share the space.", "Our own script averages the atoms' charges, and gives any maximum of the density on a bond between two like atoms of a non-metal or metalloid to those atoms.", "Electrons between the atoms, as in an electride, count as an atom's unless the density has a maximum there.", "The remaining notes are on the crystal's structure and ground state.", "r²SCAN can give a metal moments that are too large, or that the real one lacks, and can choose the wrong order."], "caution": "The crystal's structure or ground state is in some doubt; see the notes after the results.", "values": {"mean_charges_e": {"Mn": 0.61, "Ni": -0.12}, "charges_of_unlike_sites_e": {"Ni1": -0.05, "Ni2": -0.15, "Ni3": -0.1, "Ni4": -0.14, "Ni5": -0.16}, "mean_basin_volumes_Å3": {"Mn": 10.2, "Ni": 11.2}}, "structure": {"cell": {"a": 9.169, "b": 2.548, "c": 5.903, "beta": 105.94}, "sites": [["Mn", "2a", 0, 0, 0], ["Ni", "2a", 0.0491, 0, 0.6], ["Ni", "2a", 0.3301, 0, 0.663], ["Ni", "2a", 0.3812, 0, 0.274], ["Ni", "2a", 0.6631, 0, 0.3352], ["Ni", "2a", 0.7209, 0, 0.9385]], "relaxed_in": "r²SCAN", "starting_structure": "a calculated one from the Alexandria database"}, "ground_state": {"method": "r²SCAN", "program": "our DFT code", "energy_above_hull_meV_per_atom": 86, "magnetic_order": "ferromagnetic"}, "notes_on_the_results": {"notes": ["The remaining notes are on the crystal's structure and ground state.", "Another structure of this formula, one from Alexandria in space group Cmmm, lies 79 meV per atom below the crystal."]}, "run_times": {"this_property": ["Our DFT code, r²SCAN single point with Bader charges (6 atoms, 1,536 k-points, spin-polarised): 99 s on 16 vCPUs (AMD EPYC)."]}}